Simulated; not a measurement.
{"property": "adsorption energy", "adsorbate": "CF3COOH", "adsorbate_name": "trifluoroacetic acid", "adsorbate_formula": "C2HF3O2", "surface": "W(110), with half a layer of O in threefold hollows (2×1)", "series": ["Adsorption of the carboxylic acids, RCOOH, on W(110), with half a layer of O in threefold hollows (2×1), changing the group R", "Adsorption of CF3COOH on metals with adsorbed O, changing the metal, with its usual cover of O"], "definition": "The energy of the slab with one adsorbate, less those of the relaxed clean slab and the free adsorbate, so that a negative one means binding. It has no zero-point, thermal or spin–orbit term.", "method": "Plane-wave PAW DFT, with a dipole correction and Gaussian smearing of 0.2 eV, extrapolated to none. r²SCAN+rVV10 relaxed the slabs at a cutoff of 570 eV with a Γ-centred 3×3 mesh. rev-vdW-DF2 and vdW-DF2 each relaxed the lowest structure and its references again, with no search of its own (so a looser form may be lower in it) and with the slab scaled to its own lattice, at 510 eV (570 for vdW-DF2). The free adsorbate is in a box, at Γ with 0.01 eV of smearing. The DFT code's cutoffs are the middle of a smooth edge, and its single points have its search for lower electronic states. The slab's runs have no spin.", "slab": "The slab was cut from the bulk crystal, with 4 atomic layers. The lowest 2 are held at the bulk's places. Its cell has 64 W and 8 O, and one adsorbate on one side, which is 0.88 per nm².", "search": "The learned potential PET-MAD with D3 and another learned potential proposed poses from 240 starts and 48 further moves. DFT took a few steps in 10 trials, and went on to relax 2. The search was for the whole molecule, and didn't look for its reactions, whose products may lie much lower. Starts were put in contact, so a barrier may lie between the gas and a structure here.", "known_errors": "This sort of face wasn't checked against measurements. On others r²SCAN+rVV10 mostly bound small adsorbates too strongly, with mean errors of 23% for atoms, radicals and CO on bare metals, 31% for other molecules there and 41% on bare conducting compounds. Against the RPA on its own structures, on Cu, Ru, Mo and TiN, r²SCAN+rVV10 bound molecules more strongly by 0.42 eV on average (44%, in 38 cases), and atoms and radicals by 0.45 eV (12%, in 17). rev-vdW-DF2 did so by 21% and 13%. In 70 random cases, two searches that were at least as thorough as this one differed by over 0.05 eV in five (by up to 1.2 eV, or about 50%), and in a sixth only one of them found a minimum with the molecule whole. So a lower structure is missed in a few per cent or more. In 25 cases, 1.3 to 2 times the area moved the energy by 0.02 eV on average (1%), and 0.19 at most. On ten metallic faces two more held layers moved CO's and O's energies by 0.06 eV on average (2%), and by 0.13 at most.", "adsorption_energy_eV": {"r²SCAN+rVV10": -1.52, "rev-vdW-DF2": -1.2, "vdW-DF2": -0.61}, "agreement": "The 3 functionals agree on the sign. They span 0.91 eV, or 60% of r²SCAN+rVV10's value.", "log10_of_the_desorption_rate_per_s": {"about": "Only an estimate, which takes the binding energy for the barrier. Its prefactor of 1e16 per second is assumed, and could be off by two or three powers of ten. Each 0.1 eV of error in the energy is about another, and r²SCAN+rVV10 mostly binds too strongly, so the true rate is probably higher, and may lie outside the range. A reaction may come first.", "150 °C": {"r²SCAN+rVV10": -2, "range_over_the_functionals": [-2, 9]}, "300 °C": {"r²SCAN+rVV10": 3, "range_over_the_functionals": [3, 11]}}, "in_r²SCAN+rVV10": {"geometry": {"about": "A bond here is a distance within 0.4 Å of the sum of two covalent radii, or 0.3 Å with H.", "binding": "1 of its C is bonded to 1 W of the surface; 1 of its O is bonded to 2 W of the surface; 1 of its O is bonded to 1 W of the surface.", "bonds_to_the_surface": {"adsorbate C (which had bonds to 1 C and 2 O) to surface W (which had 1 O among its neighbours)": {"ang": [2.21], "bond_index_ICOBI": [0.55]}, "adsorbate O (which had bonds to 1 C) to surface W (which had 1 O among its neighbours)": {"ang": [2.15], "bond_index_ICOBI": [0.4]}, "adsorbate O (which had bonds to 1 C) to surface W (which had 2 O among its neighbours)": {"ang": [2.18], "bond_index_ICOBI": [0.34]}, "adsorbate O (which had bonds to 1 C and 1 H) to surface W (which had 2 O among its neighbours)": {"ang": [2.22], "bond_index_ICOBI": [0.31]}}, "height_of_its_lowest_O_over_the_outermost_O_ang": 0.53, "its_most_changed_bonds_free_and_adsorbed_ang": {"C–O": [[1.194, 1.427], [1.335, 1.444]], "C–F": [[1.34, 1.36], [1.34, 1.337], [1.326, 1.325]], "C–C": [[1.545, 1.534]]}, "largest_move_in_the_slab_but_for_H_ang": {"O": 0.19}, "shortest_distance_to_its_periodic_images_ang": 7.23}, "parts_of_the_energy_eV": {"straining_the_slab": 0.44, "straining_the_adsorbate": 3.58, "joining_the_two_in_those_shapes": -5.54}, "rVV10's_term_within_the_whole_eV": -0.53, "bader_charges_e": {"net_on_the_adsorbate's_atoms": -1.02, "at_its_closest_bonds_before_and_after": {"adsorbate C (which had bonds to 1 C and 2 O)": [1.75, 0.7], "surface W (which had 1 O among its neighbours)": [0.38, 0.61], "adsorbate O (which had bonds to 1 C)": [-1.18, -1.12], "adsorbate O (which had bonds to 1 C and 1 H)": [-1.14, -1.12]}}, "dipole_of_the_free_adsorbate_debye": 2.21, "work_function_clean_and_covered_eV": [5.13, 5.33], "d_band_centre_of_the_clean_site_from_the_fermi_level_eV": {"W": -0.18}, "other_relaxed_structures": [{"binding": "1 of its O is bonded to 2 W of the surface. It donates 1 hydrogen bond.", "closest_bonds": ["adsorbate O (which had bonds to 1 C) to surface W (which had 1 O among its neighbours), 2.22 Å", "adsorbate O (which had bonds to 1 C) to surface W (which had 2 O among its neighbours), 2.51 Å"], "energy_from_the_same_zero_eV": -1.1}], "structure": {"about": "In Å, from the slab's nearest atom, with z along the outward normal.", "cell_ang": [[10.951, 0.0, 0.0], [-3.65, 10.325, 0.0], [0.0, 0.0, 29.0]], "adsorbate": ["O 1.50 1.59 1.01", "C 2.84 1.09 0.81", "O 2.84 -0.31 0.52", "C 3.50 1.31 2.18", "F 3.50 2.62 2.48", "F 2.75 0.69 3.13", "F 4.73 0.84 2.29", "H 0.97 0.96 1.54"], "nearest_atoms_of_the_slab": ["O 0.00 0.00 0.00", "W 4.17 -0.77 -1.11", "W 1.52 -0.85 -1.12", "W 3.33 1.93 -1.16", "W 0.67 1.77 -1.04", "O 5.67 0.12 -0.01", "O -0.81 2.70 0.00", "O 4.87 2.78 0.00", "O 1.05 -2.54 -0.01", "W 2.46 -3.42 -1.16", "O 3.81 5.28 -0.04", "W 2.39 4.43 -1.21", "W 6.15 1.76 -1.17", "W -0.24 4.33 -1.15"]}}, "as_the_other_functionals_relaxed_it": {"rev-vdW-DF2": {"lattice_longer_by_percent": 0.3, "bond_from_its_C_to_W_ang": 2.22}, "vdW-DF2": {"lattice_longer_by_percent": 2.7, "bond_from_its_C_to_W_ang": 2.27}}, "orbital_levels_from_the_vacuum_eV": {"about": "An empty level within 1.2 eV of the vacuum is left out.", "r²SCAN+rVV10": {"free_adsorbate": {"highest_filled": -7.88, "lowest_empty": -2.14}}}, "runs_below": "They are those on the slab with its adsorbate, and any that ran out of memory. The references' had like inputs, and are left out with their warnings. The first steps were stopped after six on purpose, which the DFT code can call a failure.", "run_times": ["relaxations with a learned potential, and not DFT (80 atoms): 43 s on one shared H100.", "search for poses with the learned potential PET-MAD-S 1.6.0 and D3 (80 atoms): 749 s on 16 vCPUs (Intel Xeon).", "r²SCAN+rVV10 first steps from several poses in the DFT code, 3 runs (80 atoms): 945 to 6,822 s each on 8 vCPUs (AMD EPYC, Intel Xeon).", "r²SCAN+rVV10 relaxation (80 atoms): 668 s on 8 vCPUs (AMD EPYC).", "r²SCAN+rVV10 single point, 2 runs (80 atoms): 486 to 671 s each on 16 vCPUs (Intel Xeon).", "run in the DFT code that needed more memory, 2 runs: 252 to 581 s each on 8 vCPUs (Intel Xeon).", "rev-vdW-DF2 relaxation (80 atoms): 265 s on 8 vCPUs (AMD EPYC).", "rev-vdW-DF2 single point (80 atoms): 72 s on 16 vCPUs (Intel Xeon).", "vdW-DF2 relaxation (80 atoms): 289 s on 16 vCPUs (AMD EPYC).", "vdW-DF2 single point (80 atoms): 80 s on 16 vCPUs (AMD EPYC)."]}